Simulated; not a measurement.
{"formula": "Rb2MnF4", "space_group": "I4/mmm", "property": "magnetic ground state among collinear orders", "method": {"name": "r²SCAN+U (U = 1.7 eV on Mn)", "program": "dft", "known_error": "On oxides and halides with a U in our tests, it told rightly whether a magnet has a net moment or is an antiferromagnet in 158 of 184, missed measured ordered moments by 0.3 μB on average, and gave an order to 10 of 11 that really have none. Its competing phases and elements may have used any of our builds. Put on one zero, their energies agreed within 0.13 meV per atom in nine of ten, but about one magnetic run in fifty ended in another state."}, "notes": ["The moments are spins alone, and a site's is that within a sphere whose radius is about 0.4 of its atom's shortest bond.", "A label such as F2 counts that element's sites, in the structure's order.", "In our tests on five chlorides and bromides, the gap in r²SCAN with a U was up to 1.5 eV too narrow. We have tested no fluoride, whose gap may be several eV too narrow."], "caution": "Some of these results are doubtful; see the notes after them.", "structure": {"cell": {"a": 4.235, "c": 13.855}, "sites": [["Rb", "4e", 0, 0, 0.3534], ["Mn", "2a", 0, 0, 0], ["F", "4c", 0, 0.5, 0], ["F", "4e", 0, 0, 0.1526]], "relaxed_in": "r²SCAN+U (U = 1.7 eV on Mn)", "starting_structure": "a calculated one from the Materials Project"}, "values": {"magnetic_order": "antiferromagnetic", "kind_of_order_is_decided_in_this_method": true, "net_moment_μB_per_formula_unit": 0.0, "site_moments_μB": {"Mn": [4.25, -4.25], "F2": [0.03, -0.03]}, "list_of_orders": [{"order": "the ground state's order (spins opposed in all of the Mn–Mn pairs at 4.24 Å and half at 7.55 Å)", "energy_meV_per_magnetic_atom": -21}, {"order": "spins opposed in half of the Mn–Mn pairs at 4.24 Å and half at 7.55 Å", "energy_meV_per_magnetic_atom": -11.0}, {"order": "parallel spins", "energy_meV_per_magnetic_atom": 0}, {"order": "spins opposed in none of the Mn–Mn pairs at 4.24 Å and all at 7.55 Å", "energy_meV_per_magnetic_atom": 0.0}]}, "ground_state": {"method": "r²SCAN+U", "program": "dft", "energy_above_hull_meV_per_atom": 0}, "notes_on_the_results": {"notes": ["By their coarse meshes of k-points, the list's energies can be several meV off.", "Spins are opposed in all of the Mn–Mn pairs at 4.24 Å and in none at 5.99 Å. The spins form alternating (110) layers, 3.0 Å apart. The pairs that F bridges at over 140° are Mn–F–Mn at 4.24 Å (180°), all opposed.", "This is the lowest state found from four collinear starts. The list's distances and energies, per Mn, are from rougher runs with fewer k-points, on the structure relaxed from parallel spins. With the full k-points, and relaxed only where that promised a gain, this state lies 21 meV per Mn below parallel spins. Relaxing this order promised next to no gain, so its structure is the one to which the parallel start relaxed."]}}